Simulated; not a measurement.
{"series": "HCHO* → CH2* + O*, on the clean faces of conductors", "what_changes": "the face", "about": "These values are gathered from the members' own records, and the series may have further members that aren't given here. A pair of members is compared in the methods that have both. The methods disagree on it if two put it in opposite orders, each by more than any stated margin, and it's otherwise too close to tell if one is within that margin. Signs are counted likewise. A percentage is null where the mean size is within the margin. Agreement between methods doesn't show that they're right.", "quantities": [{"quantity": "the reaction's energy, in eV", "methods_and_checks": ["Plane-wave PAW DFT. rev-vdW-DF2 made the structures and vibrations, from starts that learned potentials proposed, and r²SCAN+rVV10, optB88-vdW and RPBE are single points on those structures. optB88-vdW is close kin to rev-vdW-DF2, so their agreement shows little, and RPBE has no dispersion, so it binds large fragments too weakly. A star marks what is adsorbed. Each fragment is alone in its cell on a clean face, where a film that grows is crowded and rough. Energies are electronic, with no zero-point energy unless they say so. Against 9 binding energies of H, O and small molecules on Ru, Rh and Ir, derived from measurements, the mean absolute error was 0.33 eV (29% of the mean size) in rev-vdW-DF2, 0.49 (43%) in r²SCAN+rVV10, 0.33 (29%) in optB88-vdW and 0.29 (25%) in RPBE. In rev-vdW-DF2, all of them were too strong. RPBE's error is mostly that of NH₃ and two alkanes, which it binds too weakly or not at all. In rev-vdW-DF2, 7 differences between them of over 0.2 eV (0.61 on average) were 25% off, and 100% had the right sign. So rev-vdW-DF2 missed our pass mark (0.2 eV and 25%, with differences under 50% off and 85% right in sign). Trends between faces are barely tested. No measured case had a halogen, a precursor or a large ligand, or was on Mo or a compound."], "members": [{"member": "Al₃Sc(111)", "rev-vdW-DF2": -1.94, "r²SCAN+rVV10": -2.07, "optB88-vdW": -2.02, "RPBE": -1.83}, {"member": "Al₃Ta(110)", "rev-vdW-DF2": -1.42, "r²SCAN+rVV10": -1.48, "optB88-vdW": -1.56, "RPBE": -1.46}, {"member": "Al₃Ti(110)", "rev-vdW-DF2": -1.77, "r²SCAN+rVV10": -1.91, "optB88-vdW": -1.83, "RPBE": -1.68}, {"member": "C49-TiSi₂(021)", "note": "HCHO* moves an atom of the slab by 1.04 Å, so it doesn't simply lie on the face as that was cut.", "rev-vdW-DF2": -1.16, "r²SCAN+rVV10": -1.17, "optB88-vdW": -1.19, "RPBE": -1.12}, {"member": "C54-TiSi₂(111)", "rev-vdW-DF2": -1.03, "r²SCAN+rVV10": -1.05, "optB88-vdW": -1.05, "RPBE": -0.97}, {"member": "C54-TiSi₂(131)", "rev-vdW-DF2": -1.55, "r²SCAN+rVV10": -1.74, "optB88-vdW": -1.55, "RPBE": -1.34}, {"member": "Co(0001)", "rev-vdW-DF2": -0.72, "r²SCAN+rVV10": -0.55, "optB88-vdW": -0.73, "RPBE": -0.59}, {"member": "CoAl(110)", "rev-vdW-DF2": -0.58, "r²SCAN+rVV10": -0.65, "optB88-vdW": -0.65, "RPBE": -0.53}, {"member": "CoSi(100)", "rev-vdW-DF2": -0.47, "r²SCAN+rVV10": -0.47, "optB88-vdW": -0.56, "RPBE": -0.39}, {"member": "CoSi₂(110)", "rev-vdW-DF2": -1.32, "r²SCAN+rVV10": -1.46, "optB88-vdW": -1.32, "RPBE": -1.25}, {"member": "CoSi₂(111)", "rev-vdW-DF2": -0.45, "r²SCAN+rVV10": -0.5, "optB88-vdW": -0.46, "RPBE": -0.48}, {"member": "CsCl-type RuSi(110)", "rev-vdW-DF2": -0.34, "r²SCAN+rVV10": -0.58, "optB88-vdW": -0.22, "RPBE": 0.07}, {"member": "Cu(111)", "rev-vdW-DF2": 0.45, "r²SCAN+rVV10": 0.2, "optB88-vdW": 0.48, "RPBE": 0.58}, {"member": "D0₂₃-ZrAl₃(110)", "rev-vdW-DF2": -2.0, "r²SCAN+rVV10": -2.15, "optB88-vdW": -2.07, "RPBE": -1.77}, {"member": "HfN(100)", "rev-vdW-DF2": -0.05, "r²SCAN+rVV10": -0.31, "optB88-vdW": -0.2, "RPBE": -0.28}, {"member": "HfSi(210)", "rev-vdW-DF2": -1.64, "r²SCAN+rVV10": -1.75, "optB88-vdW": -1.67, "RPBE": -1.39}, {"member": "Ir(100)", "rev-vdW-DF2": -0.21, "r²SCAN+rVV10": -0.18, "optB88-vdW": -0.3, "RPBE": -0.31}, {"member": "Ir(111)", "rev-vdW-DF2": -0.17, "r²SCAN+rVV10": -0.21, "optB88-vdW": -0.15, "RPBE": -0.14}, {"member": "Ir(211)", "rev-vdW-DF2": -0.66, "r²SCAN+rVV10": -0.74, "optB88-vdW": -0.67, "RPBE": -0.66}, {"member": "IrAl(110)", "rev-vdW-DF2": -0.36, "r²SCAN+rVV10": -0.4, "optB88-vdW": -0.39, "RPBE": -0.31}, {"member": "IrSi(011)", "rev-vdW-DF2": 0.39, "r²SCAN+rVV10": 0.31, "optB88-vdW": 0.41, "RPBE": 0.44}, {"member": "MnP-type RhSi(011)", "rev-vdW-DF2": 0.35, "r²SCAN+rVV10": 0.37, "optB88-vdW": 0.27, "RPBE": 0.35}, {"member": "Mo(110)", "rev-vdW-DF2": -1.52, "r²SCAN+rVV10": -1.65, "optB88-vdW": -1.54, "RPBE": -1.5}, {"member": "Mo(111)", "rev-vdW-DF2": -0.97, "r²SCAN+rVV10": -1.01, "optB88-vdW": -0.95, "RPBE": -0.79}, {"member": "Mo(321)", "rev-vdW-DF2": -1.31, "r²SCAN+rVV10": -1.45, "optB88-vdW": -1.3, "RPBE": -1.28}, {"member": "Mo₃Si(110)", "rev-vdW-DF2": -0.81, "r²SCAN+rVV10": -0.85, "optB88-vdW": -0.84, "RPBE": -0.68}, {"member": "Mo₅Si₃(110)", "rev-vdW-DF2": -0.98, "r²SCAN+rVV10": -1.1, "optB88-vdW": -1.0, "RPBE": -1.13}, {"member": "NbSi₂(10-12)", "note": "HCHO* moves an atom of the slab by 1.38 Å, so it doesn't simply lie on the face as that was cut. O* moves an atom of the slab by 0.78 Å, so it doesn't simply lie on the face as that was cut.", "rev-vdW-DF2": -1.43, "r²SCAN+rVV10": -1.54, "optB88-vdW": -1.44, "RPBE": -1.35}, {"member": "Ni(111)", "rev-vdW-DF2": -0.54, "r²SCAN+rVV10": -0.55, "optB88-vdW": -0.46, "RPBE": -0.39}, {"member": "NiAl(100)", "rev-vdW-DF2": -1.35, "r²SCAN+rVV10": -1.36, "optB88-vdW": -1.47, "RPBE": -1.41}, {"member": "NiAl(110)", "rev-vdW-DF2": -0.44, "r²SCAN+rVV10": -0.58, "optB88-vdW": -0.46, "RPBE": -0.33}, {"member": "NiSi(010)", "rev-vdW-DF2": -0.98, "r²SCAN+rVV10": -1.06, "optB88-vdW": -1.05, "RPBE": -0.96}, {"member": "NiSi(111)", "rev-vdW-DF2": -1.08, "r²SCAN+rVV10": -1.28, "optB88-vdW": -1.09, "RPBE": -0.94}, {"member": "NiSi₂(111)", "rev-vdW-DF2": 0.13, "r²SCAN+rVV10": 0.13, "optB88-vdW": 0.09, "RPBE": 0.09}, {"member": "Ni₂Al₃(10-11)", "rev-vdW-DF2": -1.68, "r²SCAN+rVV10": -1.8, "optB88-vdW": -1.75, "RPBE": -1.65}, {"member": "Pt(111)", "rev-vdW-DF2": 0.19, "r²SCAN+rVV10": 0.08, "optB88-vdW": 0.22, "RPBE": 0.25}, {"member": "PtSi(011)", "note": "O* moves an atom of the slab by 1.6 Å, so it doesn't simply lie on the face as that was cut.", "rev-vdW-DF2": 0.21, "r²SCAN+rVV10": 0.14, "optB88-vdW": 0.14, "RPBE": 0.31}, {"member": "Rh(100)", "rev-vdW-DF2": -0.02, "r²SCAN+rVV10": -0.13, "optB88-vdW": 0.05, "RPBE": 0.06}, {"member": "Rh(111)", "rev-vdW-DF2": -0.33, "r²SCAN+rVV10": -0.43, "optB88-vdW": -0.24, "RPBE": -0.23}, {"member": "Rh(211)", "rev-vdW-DF2": -0.28, "r²SCAN+rVV10": -0.32, "optB88-vdW": -0.29, "RPBE": -0.28}, {"member": "RhAl(110)", "rev-vdW-DF2": -0.38, "r²SCAN+rVV10": -0.46, "optB88-vdW": -0.41, "RPBE": -0.31}, {"member": "Ru(0001)", "rev-vdW-DF2": -1.17, "r²SCAN+rVV10": -1.35, "optB88-vdW": -1.08, "RPBE": -1.02}, {"member": "Ru(10-11)", "rev-vdW-DF2": -0.91, "r²SCAN+rVV10": -0.97, "optB88-vdW": -0.86, "RPBE": -0.94}, {"member": "Ru(10-15)", "rev-vdW-DF2": -0.94, "r²SCAN+rVV10": -1.07, "optB88-vdW": -0.84, "RPBE": -0.78}, {"member": "RuAl(100)", "rev-vdW-DF2": -0.47, "r²SCAN+rVV10": -0.38, "optB88-vdW": -0.58, "RPBE": -0.44}, {"member": "RuAl(110)", "rev-vdW-DF2": -0.74, "r²SCAN+rVV10": -0.87, "optB88-vdW": -0.81, "RPBE": -0.67}, {"member": "ScSi(010)", "rev-vdW-DF2": -0.63, "r²SCAN+rVV10": -0.65, "optB88-vdW": -0.69, "RPBE": -0.53}, {"member": "TaSi₂(10-12)", "note": "HCHO* moves an atom of the slab by 1.34 Å, so it doesn't simply lie on the face as that was cut. CH2* moves an atom of the slab by 0.92 Å, so it doesn't simply lie on the face as that was cut. O* moves an atom of the slab by 0.77 Å, so it doesn't simply lie on the face as that was cut.", "rev-vdW-DF2": -1.33, "r²SCAN+rVV10": -1.36, "optB88-vdW": -1.37, "RPBE": -1.21}, {"member": "TiN(100)", "rev-vdW-DF2": 0.23, "r²SCAN+rVV10": 0.23, "optB88-vdW": 0.23, "RPBE": 0.17}, {"member": "Ti₅Si₃(0001)", "note": "HCHO* has no spin in r²SCAN+rVV10, which would make the slab a stronger magnet. Its energy includes rev-vdW-DF2's change with spin less the clean slab's, of -0.03 eV. HCHO* had the program's warning on its electronic state: unconfirmed state. CH2* has no spin in r²SCAN+rVV10, which would make the slab a stronger magnet. Its energy includes rev-vdW-DF2's change with spin less the clean slab's, of -0.01 eV. CH2* had the program's warning on its electronic state: unconfirmed state. O* has no spin in r²SCAN+rVV10, which would make the slab a stronger magnet. Its energy includes rev-vdW-DF2's change with spin less the clean slab's, of -0.02 eV. O* had the program's warning on its electronic state: unconfirmed state. O* has an atom of O sunk below the slab's outer ones, and lies 0.24 eV in rev-vdW-DF2 under its lowest pose without that. Sites under a face weren't sought, so another face's or fragment's may have been missed.", "rev-vdW-DF2": -2.72, "r²SCAN+rVV10": -2.79, "optB88-vdW": -2.72, "RPBE": -2.12}, {"member": "W(110)", "rev-vdW-DF2": -1.69, "r²SCAN+rVV10": -1.81, "optB88-vdW": -1.68, "RPBE": -1.63}, {"member": "ZrSi₂(021)", "rev-vdW-DF2": -1.44, "r²SCAN+rVV10": -1.53, "optB88-vdW": -1.5, "RPBE": -1.29}, {"member": "hexagonal MoSi₂(10-11)", "rev-vdW-DF2": -1.06, "r²SCAN+rVV10": -1.15, "optB88-vdW": -1.09, "RPBE": -1.03}, {"member": "tetragonal MoSi₂(110)", "rev-vdW-DF2": -0.84, "r²SCAN+rVV10": -0.86, "optB88-vdW": -0.85, "RPBE": -0.84}, {"member": "tetragonal MoSi₂(112)", "rev-vdW-DF2": -0.84, "r²SCAN+rVV10": -0.91, "optB88-vdW": -0.87, "RPBE": -0.68}, {"member": "tetragonal WSi₂(112)", "note": "CH2* moves distant atoms of the slab by up to 0.41 Å, so its energy may include a change of the face itself. O* moves distant atoms of the slab by up to 0.49 Å, so its energy may include a change of the face itself.", "rev-vdW-DF2": -0.87, "r²SCAN+rVV10": -1.07, "optB88-vdW": -0.89, "RPBE": -0.73}, {"member": "β-Mo₂N(001)", "rev-vdW-DF2": -0.47, "r²SCAN+rVV10": -0.49, "optB88-vdW": -0.47, "RPBE": -0.45}, {"member": "γ-TiAl(110)", "rev-vdW-DF2": -1.75, "r²SCAN+rVV10": -1.89, "optB88-vdW": -1.73, "RPBE": -1.6}, {"member": "δ-Ni₂Si(100)", "rev-vdW-DF2": -0.51, "r²SCAN+rVV10": -0.64, "optB88-vdW": -0.52, "RPBE": -0.49}, {"member": "ε-TaN(10-11)", "rev-vdW-DF2": -1.4, "r²SCAN+rVV10": -1.47, "optB88-vdW": -1.46, "RPBE": -1.42}, {"member": "η₂-CuAl(001)", "rev-vdW-DF2": -0.76, "r²SCAN+rVV10": -0.66, "optB88-vdW": -0.91, "RPBE": -0.71}, {"member": "θ-CuAl₂(001)", "rev-vdW-DF2": -1.66, "r²SCAN+rVV10": -1.82, "optB88-vdW": -1.73, "RPBE": -1.65}, {"member": "θ-CuAl₂(101)", "rev-vdW-DF2": -1.31, "r²SCAN+rVV10": -1.46, "optB88-vdW": -1.4, "RPBE": -1.03}], "agreement": {"margin": 0.05, "all methods but RPBE": {"on_each_member's_sign": {"agree": 61, "disagree": 0, "too_close_to_tell": 2}, "on_each_pair's_order": {"agree": 1767, "disagree": 41, "too_close_to_tell": 145}}, "all methods": {"on_each_member's_sign": {"agree": 60, "disagree": 2, "too_close_to_tell": 1}, "on_each_pair's_order": {"agree": 1722, "disagree": 78, "too_close_to_tell": 153}}, "r²SCAN+rVV10 against rev-vdW-DF2": {"on_each_member's_sign": {"agree": 61, "disagree": 0, "too_close_to_tell": 2}, "on_each_pair's_order": {"agree": 1814, "disagree": 16, "too_close_to_tell": 123}, "mean_difference": -0.0822, "mean_absolute_difference_as_percent_of_the_mean_size": 10.5, "mean_absolute_difference_in_changes_between_members_as_percent_of_their_mean_size": 11.6}, "optB88-vdW against rev-vdW-DF2": {"on_each_member's_sign": {"agree": 61, "disagree": 0, "too_close_to_tell": 2}, "on_each_pair's_order": {"agree": 1819, "disagree": 7, "too_close_to_tell": 127}, "mean_difference": -0.0244, "mean_absolute_difference_as_percent_of_the_mean_size": 5.3, "mean_absolute_difference_in_changes_between_members_as_percent_of_their_mean_size": 8.5}, "RPBE against rev-vdW-DF2": {"on_each_member's_sign": {"agree": 60, "disagree": 1, "too_close_to_tell": 2}, "on_each_pair's_order": {"agree": 1789, "disagree": 24, "too_close_to_tell": 140}, "mean_difference": 0.0767, "mean_absolute_difference_as_percent_of_the_mean_size": 11.1, "mean_absolute_difference_in_changes_between_members_as_percent_of_their_mean_size": 16.0}}}, {"quantity": "the barrier, as the rise from the reactants to the highest of them, the top and the products, in eV", "methods_and_checks": ["Plane-wave PAW DFT. rev-vdW-DF2 made the structures and vibrations, from starts that learned potentials proposed, and r²SCAN+rVV10, optB88-vdW and RPBE are single points on those structures. optB88-vdW is close kin to rev-vdW-DF2, so their agreement shows little, and RPBE has no dispersion, so it binds large fragments too weakly. A star marks what is adsorbed. Each fragment is alone in its cell on a clean face, where a film that grows is crowded and rough. Energies are electronic, with no zero-point energy unless they say so. Against 15 barriers of small molecules on Ru, Rh, Ir and NiAl, derived from measurements (three are those of functionals that match molecular beams, one of them RPBE), the mean absolute error was 0.41 eV (46% of the mean size) in rev-vdW-DF2, 0.50 (55%) in r²SCAN+rVV10, 0.35 (39%) in optB88-vdW and 0.16 (18%) in RPBE. On average rev-vdW-DF2 put the 7 from the gas 0.56 eV (77%) too low, the 5 splittings on the surface 0.29 eV (31%) too low and the 3 recombinations 0.28 eV (22%) too high. In rev-vdW-DF2, 29 differences between them of over 0.2 eV (0.87 on average) were 58% off, and 86% had the right sign. So rev-vdW-DF2 missed our pass mark (0.2 eV and 25%, with differences under 50% off and 85% right in sign). RPBE met it. Trends between faces are barely tested. No measured case had a halogen, a precursor or a large ligand, or was on Mo or a silicide."], "members": [{"member": "Al₃Sc(111)", "rev-vdW-DF2": 0.66, "r²SCAN+rVV10": 0.75, "optB88-vdW": 0.62, "RPBE": 0.73}, {"member": "Al₃Ta(110)", "rev-vdW-DF2": 0.25, "r²SCAN+rVV10": 0.29, "optB88-vdW": 0.22, "RPBE": 0.25}, {"member": "Al₃Ti(110)", "rev-vdW-DF2": 0.4, "r²SCAN+rVV10": 0.41, "optB88-vdW": 0.43, "RPBE": 0.48}, {"member": "C49-TiSi₂(021)", "note": "HCHO* moves an atom of the slab by 1.04 Å, so it doesn't simply lie on the face as that was cut.", "rev-vdW-DF2": 0.56, "r²SCAN+rVV10": 0.67, "optB88-vdW": 0.58, "RPBE": 0.67}, {"member": "C54-TiSi₂(111)", "rev-vdW-DF2": 0.6, "r²SCAN+rVV10": 0.67, "optB88-vdW": 0.55, "RPBE": 0.63}, {"member": "C54-TiSi₂(131)", "rev-vdW-DF2": 0.77, "r²SCAN+rVV10": 0.85, "optB88-vdW": 0.81, "RPBE": 0.86}, {"member": "Co(0001)", "rev-vdW-DF2": 0.66, "r²SCAN+rVV10": 0.71, "optB88-vdW": 0.66, "RPBE": 0.75}, {"member": "CoAl(110)", "rev-vdW-DF2": 0.57, "r²SCAN+rVV10": 0.64, "optB88-vdW": 0.54, "RPBE": 0.63}, {"member": "CoSi(100)", "note": "The top has a moment, but r²SCAN+rVV10 would make the whole slab a magnet. So that method ran without spin, and its energy includes rev-vdW-DF2's change with spin, of -0.02 eV.", "rev-vdW-DF2": 0.67, "r²SCAN+rVV10": 0.69, "optB88-vdW": 0.61, "RPBE": 0.57}, {"member": "CoSi₂(110)", "rev-vdW-DF2": 0.62, "r²SCAN+rVV10": 0.58, "optB88-vdW": 0.7, "RPBE": 0.73}, {"member": "CoSi₂(111)", "rev-vdW-DF2": 0.53, "r²SCAN+rVV10": 0.54, "optB88-vdW": 0.54, "RPBE": 0.54}, {"member": "CsCl-type RuSi(110)", "rev-vdW-DF2": 0.9, "r²SCAN+rVV10": 0.8, "optB88-vdW": 0.98, "RPBE": 1.07}, {"member": "Cu(111)", "rev-vdW-DF2": 1.27, "r²SCAN+rVV10": 1.19, "optB88-vdW": 1.29, "RPBE": 1.37}, {"member": "D0₂₃-ZrAl₃(110)", "rev-vdW-DF2": 0.54, "r²SCAN+rVV10": 0.61, "optB88-vdW": 0.57, "RPBE": 0.87}, {"member": "HfN(100)", "rev-vdW-DF2": 0.99, "r²SCAN+rVV10": 1.04, "optB88-vdW": 0.9, "RPBE": 0.88}, {"member": "HfSi(210)", "rev-vdW-DF2": 0.8, "r²SCAN+rVV10": 0.87, "optB88-vdW": 0.7, "RPBE": 0.91}, {"member": "Ir(100)", "rev-vdW-DF2": 0.81, "r²SCAN+rVV10": 0.92, "optB88-vdW": 0.7, "RPBE": 0.75}, {"member": "Ir(111)", "rev-vdW-DF2": 0.98, "r²SCAN+rVV10": 1.03, "optB88-vdW": 0.95, "RPBE": 0.98}, {"member": "Ir(211)", "rev-vdW-DF2": 0.98, "r²SCAN+rVV10": 1.05, "optB88-vdW": 0.94, "RPBE": 0.91}, {"member": "IrAl(110)", "rev-vdW-DF2": 0.46, "r²SCAN+rVV10": 0.48, "optB88-vdW": 0.4, "RPBE": 0.53}, {"member": "IrSi(011)", "rev-vdW-DF2": 1.2, "r²SCAN+rVV10": 1.35, "optB88-vdW": 1.14, "RPBE": 1.2}, {"member": "MnP-type RhSi(011)", "rev-vdW-DF2": 1.2, "r²SCAN+rVV10": 1.35, "optB88-vdW": 1.15, "RPBE": 1.21}, {"member": "Mo(110)", "rev-vdW-DF2": 0.41, "r²SCAN+rVV10": 0.47, "optB88-vdW": 0.39, "RPBE": 0.42}, {"member": "Mo(111)", "rev-vdW-DF2": 0.59, "r²SCAN+rVV10": 0.67, "optB88-vdW": 0.55, "RPBE": 0.59}, {"member": "Mo(321)", "rev-vdW-DF2": 0.22, "r²SCAN+rVV10": 0.25, "optB88-vdW": 0.24, "RPBE": 0.44}, {"member": "Mo₃Si(110)", "rev-vdW-DF2": 0.64, "r²SCAN+rVV10": 0.71, "optB88-vdW": 0.6, "RPBE": 0.76}, {"member": "Mo₅Si₃(110)", "rev-vdW-DF2": 1.07, "r²SCAN+rVV10": 1.17, "optB88-vdW": 1.03, "RPBE": 1.04}, {"member": "NbSi₂(10-12)", "note": "HCHO* moves an atom of the slab by 1.38 Å, so it doesn't simply lie on the face as that was cut. O* moves an atom of the slab by 0.78 Å, so it doesn't simply lie on the face as that was cut. The top moves an atom of the slab by 1.13 Å, so it doesn't simply lie on the face as that was cut.", "rev-vdW-DF2": 0.85, "r²SCAN+rVV10": 0.94, "optB88-vdW": 0.88, "RPBE": 0.91}, {"member": "Ni(111)", "rev-vdW-DF2": 0.82, "r²SCAN+rVV10": 0.79, "optB88-vdW": 0.89, "RPBE": 0.95}, {"member": "NiAl(100)", "rev-vdW-DF2": 0.71, "r²SCAN+rVV10": 0.8, "optB88-vdW": 0.64, "RPBE": 0.71}, {"member": "NiAl(110)", "rev-vdW-DF2": 0.68, "r²SCAN+rVV10": 0.65, "optB88-vdW": 0.65, "RPBE": 0.7}, {"member": "NiSi(010)", "rev-vdW-DF2": 1.33, "r²SCAN+rVV10": 1.46, "optB88-vdW": 1.3, "RPBE": 1.43}, {"member": "NiSi(111)", "rev-vdW-DF2": 0.77, "r²SCAN+rVV10": 0.8, "optB88-vdW": 0.74, "RPBE": 0.86}, {"member": "NiSi₂(111)", "rev-vdW-DF2": 1.02, "r²SCAN+rVV10": 1.04, "optB88-vdW": 0.98, "RPBE": 1.04}, {"member": "Ni₂Al₃(10-11)", "rev-vdW-DF2": 0.85, "r²SCAN+rVV10": 0.89, "optB88-vdW": 0.78, "RPBE": 0.97}, {"member": "Pt(111)", "rev-vdW-DF2": 1.49, "r²SCAN+rVV10": 1.54, "optB88-vdW": 1.49, "RPBE": 1.53}, {"member": "PtSi(011)", "note": "O* moves an atom of the slab by 1.6 Å, so it doesn't simply lie on the face as that was cut.", "rev-vdW-DF2": 1.12, "r²SCAN+rVV10": 1.08, "optB88-vdW": 1.06, "RPBE": 1.08}, {"member": "Rh(100)", "rev-vdW-DF2": 1.05, "r²SCAN+rVV10": 1.11, "optB88-vdW": 1.03, "RPBE": 1.05}, {"member": "Rh(111)", "rev-vdW-DF2": 1.1, "r²SCAN+rVV10": 1.14, "optB88-vdW": 1.08, "RPBE": 1.13}, {"member": "Rh(211)", "rev-vdW-DF2": 0.94, "r²SCAN+rVV10": 0.92, "optB88-vdW": 0.98, "RPBE": 1.25}, {"member": "RhAl(110)", "rev-vdW-DF2": 0.51, "r²SCAN+rVV10": 0.5, "optB88-vdW": 0.45, "RPBE": 0.58}, {"member": "Ru(0001)", "rev-vdW-DF2": 0.83, "r²SCAN+rVV10": 0.89, "optB88-vdW": 0.82, "RPBE": 0.85}, {"member": "Ru(10-11)", "rev-vdW-DF2": 0.65, "r²SCAN+rVV10": 0.7, "optB88-vdW": 0.65, "RPBE": 0.68}, {"member": "Ru(10-15)", "rev-vdW-DF2": 0.74, "r²SCAN+rVV10": 0.78, "optB88-vdW": 0.78, "RPBE": 1.02}, {"member": "RuAl(100)", "rev-vdW-DF2": 0.86, "r²SCAN+rVV10": 0.93, "optB88-vdW": 0.79, "RPBE": 0.97}, {"member": "RuAl(110)", "rev-vdW-DF2": 0.69, "r²SCAN+rVV10": 0.77, "optB88-vdW": 0.66, "RPBE": 0.77}, {"member": "ScSi(010)", "rev-vdW-DF2": 1.16, "r²SCAN+rVV10": 1.29, "optB88-vdW": 1.07, "RPBE": 1.26}, {"member": "TaSi₂(10-12)", "note": "HCHO* moves an atom of the slab by 1.34 Å, so it doesn't simply lie on the face as that was cut. CH2* moves an atom of the slab by 0.92 Å, so it doesn't simply lie on the face as that was cut. O* moves an atom of the slab by 0.77 Å, so it doesn't simply lie on the face as that was cut. The top moves an atom of the slab by 1.3 Å, so it doesn't simply lie on the face as that was cut.", "rev-vdW-DF2": 0.78, "r²SCAN+rVV10": 0.89, "optB88-vdW": 0.79, "RPBE": 0.8}, {"member": "TiN(100)", "rev-vdW-DF2": 1.04, "r²SCAN+rVV10": 1.07, "optB88-vdW": 0.94, "RPBE": 0.89}, {"member": "Ti₅Si₃(0001)", "note": "HCHO* has no spin in r²SCAN+rVV10, which would make the slab a stronger magnet. Its energy includes rev-vdW-DF2's change with spin less the clean slab's, of -0.03 eV. HCHO* had the program's warning on its electronic state: unconfirmed state. CH2* has no spin in r²SCAN+rVV10, which would make the slab a stronger magnet. Its energy includes rev-vdW-DF2's change with spin less the clean slab's, of -0.01 eV. CH2* had the program's warning on its electronic state: unconfirmed state. O* has no spin in r²SCAN+rVV10, which would make the slab a stronger magnet. Its energy includes rev-vdW-DF2's change with spin less the clean slab's, of -0.02 eV. O* had the program's warning on its electronic state: unconfirmed state. O* has an atom of O sunk below the slab's outer ones, and lies 0.24 eV in rev-vdW-DF2 under its lowest pose without that. Sites under a face weren't sought, so another face's or fragment's may have been missed. The top has no spin in r²SCAN+rVV10, which would make the slab a stronger magnet. Its energy includes rev-vdW-DF2's change with spin less the clean slab's, of -0.01 eV. The top had the program's warning on its electronic state: unconfirmed state.", "rev-vdW-DF2": 0.56, "r²SCAN+rVV10": 0.65, "optB88-vdW": 0.59, "RPBE": 0.72}, {"member": "W(110)", "rev-vdW-DF2": 0.31, "r²SCAN+rVV10": 0.35, "optB88-vdW": 0.29, "RPBE": 0.32}, {"member": "ZrSi₂(021)", "rev-vdW-DF2": 0.63, "r²SCAN+rVV10": 0.71, "optB88-vdW": 0.63, "RPBE": 0.84}, {"member": "hexagonal MoSi₂(10-11)", "rev-vdW-DF2": 0.98, "r²SCAN+rVV10": 1.14, "optB88-vdW": 0.89, "RPBE": 1.2}, {"member": "tetragonal MoSi₂(110)", "rev-vdW-DF2": 0.8, "r²SCAN+rVV10": 0.97, "optB88-vdW": 0.75, "RPBE": 0.76}, {"member": "tetragonal MoSi₂(112)", "note": "The top moves distant atoms of the slab by up to 0.47 Å, so its energy may include a change of the face itself.", "rev-vdW-DF2": 0.86, "r²SCAN+rVV10": 0.98, "optB88-vdW": 0.83, "RPBE": 0.94}, {"member": "tetragonal WSi₂(112)", "note": "CH2* moves distant atoms of the slab by up to 0.41 Å, so its energy may include a change of the face itself. O* moves distant atoms of the slab by up to 0.49 Å, so its energy may include a change of the face itself. The top moves distant atoms of the slab by up to 0.44 Å, so its energy may include a change of the face itself.", "rev-vdW-DF2": 0.81, "r²SCAN+rVV10": 0.9, "optB88-vdW": 0.78, "RPBE": 0.91}, {"member": "β-Mo₂N(001)", "rev-vdW-DF2": 1.04, "r²SCAN+rVV10": 1.11, "optB88-vdW": 0.97, "RPBE": 0.96}, {"member": "γ-TiAl(110)", "note": "The top has a force of 0.45 eV/Å in the run that gave its energy. The top has a moment, but r²SCAN+rVV10 would make the whole slab a magnet. So that method ran without spin, and its energy includes rev-vdW-DF2's change with spin, of -0.04 eV. The top has a moment in RPBE that differs from rev-vdW-DF2's by over 2 μB, so that energy may include the slab's own magnetism.", "rev-vdW-DF2": 0.68, "r²SCAN+rVV10": 0.74, "optB88-vdW": 0.62, "RPBE": 0.58}, {"member": "δ-Ni₂Si(100)", "rev-vdW-DF2": 0.68, "r²SCAN+rVV10": 0.65, "optB88-vdW": 0.65, "RPBE": 0.71}, {"member": "ε-TaN(10-11)", "rev-vdW-DF2": 0.81, "r²SCAN+rVV10": 0.89, "optB88-vdW": 0.76, "RPBE": 0.87}, {"member": "η₂-CuAl(001)", "rev-vdW-DF2": 0.96, "r²SCAN+rVV10": 0.98, "optB88-vdW": 0.86, "RPBE": 1.03}, {"member": "θ-CuAl₂(001)", "rev-vdW-DF2": 0.67, "r²SCAN+rVV10": 0.77, "optB88-vdW": 0.61, "RPBE": 0.65}, {"member": "θ-CuAl₂(101)", "rev-vdW-DF2": 0.61, "r²SCAN+rVV10": 0.67, "optB88-vdW": 0.53, "RPBE": 0.91}], "agreement": {"margin": 0.05, "all methods but RPBE": {"on_each_member's_sign": {"agree": 63, "disagree": 0}, "on_each_pair's_order": {"agree": 1521, "disagree": 54, "too_close_to_tell": 378}}, "all methods": {"on_each_member's_sign": {"agree": 63, "disagree": 0}, "on_each_pair's_order": {"agree": 1373, "disagree": 165, "too_close_to_tell": 415}}, "r²SCAN+rVV10 against rev-vdW-DF2": {"on_each_member's_sign": {"agree": 63, "disagree": 0}, "on_each_pair's_order": {"agree": 1610, "disagree": 15, "too_close_to_tell": 328}, "mean_difference": 0.0557, "mean_absolute_difference_as_percent_of_the_mean_size": 8.6, "mean_absolute_difference_in_changes_between_members_as_percent_of_their_mean_size": 20.7}, "optB88-vdW against rev-vdW-DF2": {"on_each_member's_sign": {"agree": 63, "disagree": 0}, "on_each_pair's_order": {"agree": 1613, "disagree": 7, "too_close_to_tell": 333}, "mean_difference": -0.0276, "mean_absolute_difference_as_percent_of_the_mean_size": 5.7, "mean_absolute_difference_in_changes_between_members_as_percent_of_their_mean_size": 17.5}, "RPBE against rev-vdW-DF2": {"on_each_member's_sign": {"agree": 63, "disagree": 0}, "on_each_pair's_order": {"agree": 1476, "disagree": 83, "too_close_to_tell": 394}, "mean_difference": 0.0613, "mean_absolute_difference_as_percent_of_the_mean_size": 11.0, "mean_absolute_difference_in_changes_between_members_as_percent_of_their_mean_size": 37.4}}}]}